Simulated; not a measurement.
{"formula": "LaScFe2Ge2C", "space_group": "Cm", "property": "Bader charges", "method": {"name": "r²SCAN, with Bader's analysis of the density", "program": "our DFT code", "known_error": "In our tests on over 100 crystals, our DFT code's and VASP's mean charges of an element differed by 0.01 e in the median, and by about 0.3 e at most, in perchlorates, where our DFT code's match a calculation with all the electrons."}, "notes": ["Sites are numbered by element in the order of the structure's list, and are given only where an element's atoms differ by 0.05 e or more.", "A Bader charge is not an oxidation state: in a salt it's usually smaller, and in an alloy it also counts how the atoms share the space.", "Our own script averages the atoms' charges, and gives any maximum of the density on a bond between two like atoms of a non-metal or metalloid to those atoms.", "Electrons between the atoms, as in an electride, count as an atom's unless the density has a maximum there.", "The remaining notes are on the crystal's structure and ground state.", "r²SCAN puts the magnetic metals Cr, Fe and Co too low in energy beside many of their compounds, so one that has been made can seem unstable, most of all where that element is among its competing phases.", "r²SCAN can give a metal moments that are too large, or that the real one lacks, and can choose the wrong order."], "caution": "The crystal's structure or ground state is in some doubt; see the notes after the results.", "values": {"mean_charges_e": {"La": 1.5, "Sc": 1.64, "Fe": 0.17, "Ge": -0.97, "C": -1.56}, "charges_of_unlike_sites_e": {"Ge1": -0.94, "Ge2": -1.0}, "mean_basin_volumes_Å3": {"La": 20.6, "Sc": 12.1, "Fe": 13.3, "Ge": 22.4, "C": 14.4}}, "structure": {"cell": {"a": 11.007, "b": 3.999, "c": 7.017, "beta": 129.9}, "sites": [["La", "2a", 0, 0, 0], ["Sc", "2a", 0.1125, 0, 0.5717], ["Fe", "2a", 0.3704, 0, 0.211], ["Fe", "2a", 0.7608, 0, 0.3903], ["Ge", "2a", 0.4035, 0, 0.5843], ["Ge", "2a", 0.7205, 0, -0.0041], ["C", "2a", 0.5738, 0, 0.3312]], "relaxed_in": "r²SCAN", "starting_structure": "a calculated one from the Open Quantum Materials Database"}, "ground_state": {"method": "r²SCAN", "program": "our DFT code", "energy_above_hull_meV_per_atom": 92, "magnetic_order": "antiferromagnetic"}, "notes_on_the_results": {"notes": ["The remaining notes are on the crystal's structure and ground state.", "In its magnetic order, a distortion strains the crystal by up to 0.2% and shifts atoms by up to 0.02 Å, which is averaged out in the structure that is given."]}, "run_times": {"this_property": ["Our DFT code, r²SCAN single point with Bader charges (14 atoms, 420 k-points, spin-polarised): 2.1 min on 16 vCPUs (AMD EPYC)."]}}